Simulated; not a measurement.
{"formula": "YPd12Bi3", "space_group": "P4/mmm", "property": "optical response and colour of a metal", "method": {"name": "r²SCAN", "program": "dft", "known_error": "In our tests on 21 metals, its reflectance near 633 nm missed the measured one by 4 percentage points in the median, but by 19 to 28 in copper, TiN and AuAl₂, and in an earlier test by 38 in VN."}, "notes": ["The spectrum is that of independent particles, without local fields or spin–orbit coupling. The free electrons' damping isn't calculated, but taken as 0.1 eV. The transitions between bands are smeared by 0.1 eV, and their lifetimes, which would smooth peaks and dips, are left out.", "A reflectance is a flat surface's at normal incidence, and the colour is that of its mirror reflection in daylight. They and ε are means over polarisations. The film is free-standing and has that mean ε, and the sunlight is AM1.5G. The sphere is far smaller than the wavelength, and a value for a range is a mean over photon energy.", "The lowest plasmon is taken as the first energy at which ε₁ rises through zero with an ε₂ under 2, or under 5 if that zero is sharp."], "values": {"unscreened_plasma_energy_of_free_electrons_eV": 2.94, "least_unscreened_plasma_energy_over_polarisations_eV": 1.61, "polarisation_of_plasmon_and_onset": "across c", "lowest_plasmon_eV": null, "interband_onset_eV": null, "reflectance_percent": {"450 nm": 59, "550 nm": 62, "633 nm": 62, "650 nm": 62}, "permittivity_at_633_nm": {"ε1": -1.7, "ε2": 33}, "interband_ε2": {"0.5 eV": 61, "0.75 eV": 56, "1 eV": 36, "1.25 eV": 30, "1.5 eV": 26, "2 eV": 31, "3 eV": 13, "5 eV": 8.0}, "plasmonic_quality_−ε1/ε2_at_633_nm": 0.05, "colour_CIELAB": {"L*": 83, "a*": -1, "b*": 3, "C*": 3}, "sunlight_absorbed_by_an_opaque_piece_percent": 40, "daylight_through_a_10_nm_film_percent": 16, "width_of_hyperbolic_range_eV": 0.0, "absorption_of_a_small_sphere_in_water_um2_per_um3": {"400 to 700 nm": 13, "700 to 1350 nm": 4.2}, "mean_interband_ε2_from_800_to_2500_nm": 41}, "structure": {"cell": {"a": 4.11, "c": 16.306}, "sites": [["Y", "1a", 0, 0, 0], ["Pd", "1c", 0.5, 0.5, 0], ["Pd", "1d", 0.5, 0.5, 0.5], ["Pd", "2h", 0.5, 0.5, 0.2533], ["Pd", "4i", 0, 0.5, 0.1255], ["Pd", "4i", 0, 0.5, 0.3751], ["Bi", "1b", 0, 0, 0.5], ["Bi", "2g", 0, 0, 0.2483]], "relaxed_in": "r²SCAN", "starting_structure": "a calculated one from the Alexandria database"}, "ground_state": {"method": "r²SCAN", "program": "dft", "energy_above_hull_meV_per_atom": 16, "magnetic_order": "none"}, "notes_on_the_results": {"notes": ["The free electrons' plasma energy is 2.94 eV (3.4 across c and 1.6 along c). The plasmon is given for light polarised across c, where the crystal conducts best. That polarisation's ε₁ first rises through zero at 0.94 eV, but with an ε₂ of 31 that is too damped to count as a plasmon. That polarisation has no plasmon up to 24 eV.", "Up to 8 eV, the mean ε₂ of the transitions between bands has a local peak of 35 at 1.8 eV. For light polarised across c, the ε₂ of the transitions between bands is already over 1 at 0.3 eV, the lowest energy that is looked at, so no onset is given.", "The absorption of a small sphere of it in water has no strong, clear peak between 0.5 and 5 eV, but rises to 62 μm² per μm³ by 5 eV. The sphere's plasmon needs ε₁ near −3.5 and a small ε₂.", "From 0.3 eV, the lowest energy that is looked at, to 0.83 eV, ε₁ is negative for one polarisation and positive for another, and that is the widest of several such stretches. But to count as hyperbolic it has to be larger in size than ε₂ in both, and no such range is 0.05 eV wide. Within that stretch it comes nearest at 0.30 eV, where ε is −82 + 111i across c and 34 + 126i along c."]}, "run_times": {"this_property": ["r²SCAN single point with independent-particle optics (16 atoms, 256 k-points, 128-point k-mesh for the optics, 288 bands, k·p interpolation between the k-points): 5.0 min on 4 vCPUs (Intel Xeon 6975P-C)."]}}